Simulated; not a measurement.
{"formula": "Li2YPuO6", "space_group": "R-3", "property": "band gap", "method": {"name": "HSE06, without phonons or spin–orbit coupling", "program": "dft", "known_error": "We have no test on such magnets, and in our tests on four magnetic dioxides of actinides HSE06 missed the measured gap by 0.3 eV on average."}, "notes": ["Whether the gap is direct is judged in the zone of the magnetic cell, which is twice as large as the crystal's primitive cell and folds its bands.", "Spin–orbit coupling, which is left out, splits a partly filled f shell, and may change this gap markedly.", "The remaining notes are on the crystal's structure and ground state.", "A partly filled 5f shell has several states in r²SCAN, and a calculation can end in one that is up to 0.1 eV per atom above the lowest, with another gap and another ranking of the magnetic orders.", "r²SCAN puts the filled 5f levels of plutonium too high and the empty ones too low, so the real gap may be much wider than r²SCAN's, as it was by 1.5 to 2 eV in our tests of three dioxides.", "r²SCAN can choose the wrong magnetic order, or give one to a crystal that really has none."], "caution": "The crystal's structure or ground state is in some doubt; see the notes after the results.", "structure": {"cell": {"a": 5.279, "c": 15.405}, "sites": [["Li", "6c", 0, 0, 0.2018], ["Y", "3a", 0, 0, 0], ["Pu", "3b", 0, 0, 0.5], ["O", "18f", 0.0094, 0.3627, 0.2388]], "relaxed_in": "r²SCAN", "starting_structure": "a calculated one from the Alexandria database"}, "values": {"band_gap_eV": 3.3, "gap_type": "indirect", "least_direct_gap_eV": 3.37, "band_gap_with_spin_orbit_eV": null}, "ground_state": {"method": "r²SCAN", "program": "dft", "energy_above_hull_meV_per_atom": 53, "band_gap_eV": 2.14, "band_gap_with_spin_orbit_eV": 1.69, "magnetic_order": "antiferromagnetic"}, "notes_on_the_results": {"notes": ["HSE06 with spin–orbit coupling isn't set up here for magnets. The change that the coupling makes in r²SCAN would leave a gap of 2.85 eV, but what it does to this partly filled shell there needn't hold in HSE06.", "The remaining notes are on the crystal's structure and ground state.", "The ground state's moments on plutonium are the spins alone, without the orbital moments that spin–orbit coupling brings. The real moments on plutonium, and their order, may be quite different, or they may vanish."]}, "run_times": {"this_property": ["HSE06 single point with band energies, 2 runs (20 atoms, 32 k-points, bands at 2 k-points, spin-polarised): 2.7 to 3.5 min each on 16 vCPUs.", "PBEsol+U single point, 2 runs (20 atoms, 16 k-points, spin-polarised): 8 to 10 s each on 4 vCPUs (Intel Xeon).", "PBEsol+U search for the lowest filling of the orbitals (20 atoms, 16 k-points, spin-polarised, light settings): 18 s on 4 vCPUs (Intel Xeon).", "Together these used 1.7 vCPU-hours."]}}